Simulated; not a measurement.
{"formula": "ScHfAl2", "space_group": "Cmmm", "property": "magnetic moments under pressure", "method": {"name": "r²SCAN, from cells of slightly less and more volume with the shape and atoms relaxed, at 0 K", "program": "dft", "known_error": "In our tests of r²SCAN on three strongly magnetic metals, the net moment's fall with pressure was within 12% of the measured one in two of them, but three times too small in YFe₂, and in 29 crystals whose d ln m/d ln V was 1 or more, another meta-GGA found no magnetic order in half, and typically differed by a factor of two in the rest."}, "notes": ["The values leave out spin–orbit coupling."], "caution": "The crystal's structure or ground state is in some doubt; see the notes after the results.", "structure": {"cell": {"a": 6.089, "b": 8.321, "c": 2.986}, "sites": [["Sc", "2a", 0, 0, 0], ["Hf", "2b", 0.5, 0, 0], ["Al", "4f", 0.25, 0.25, 0.5]], "relaxed_in": "r²SCAN", "starting_structure": "a calculated one from the Alexandria database"}, "values": {"log_moment_slope_with_log_volume": 1.88, "hydrostatic_bulk_modulus_GPa": 98.2}, "ground_state": {"method": "r²SCAN", "program": "dft", "energy_above_hull_meV_per_atom": 65, "magnetic_order": "antiferromagnetic"}, "notes_on_the_results": {"notes": ["With 2% less and more volume (steps of 0.02 in ln V), and the shape and atoms relaxed, in the same magnetic order, the pressure changes by +2.04 and −1.89 GPa, which is a bulk modulus of 98.2 GPa. Each 1% of volume changes a by 0.34%, b by 0.35% and c by 0.31%.", "The integral of the spin density's size, which is 0.16 μB per atom, changes by −3.77% when squeezed and by +3.75% when stretched, so d ln m/d ln V is 1.88.", "The remaining notes are on the crystal's structure and ground state.", "DFT often gives a metal weak moments that the real one lacks, so this one's may not be real."]}, "run_times": {"this_property": ["r²SCAN relaxation in a fixed cell, 8 runs (8 atoms, 560 k-points, spin-polarised, 1 step): 8 to 18 s each on 16 vCPUs, summing to 94 s."]}}